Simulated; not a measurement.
{"formula": "Cr2IrC", "space_group": "P6_3/mmc", "property": "altermagnetism and spin splitting", "method": {"name": "r²SCAN", "program": "dft", "known_error": "Its classing of a given order agreed with a second analysis for all 137 antiferromagnets in our tests, so it is as sure as the calculated order and structure."}, "notes": ["The values leave out spin–orbit coupling.", "The remaining notes are on the crystal's structure and ground state.", "r²SCAN puts the magnetic metals Cr, Fe and Co too low in energy beside many of their compounds, so one that has been made can seem unstable, most of all where that element is among its competing phases.", "r²SCAN can give a metal moments that are too large, or that the real one lacks, and can choose the wrong order."], "caution": "The crystal's structure or ground state is in some doubt; see the notes after the results.", "values": {"is_altermagnet": false, "largest_spin_moment_within_a_sphere_μB": 1.48, "best_other_order_less_best_altermagnet_meV_per_magnetic_atom": -100}, "structure": {"cell": {"a": 2.791, "c": 13.106}, "sites": [["Cr", "4f", "1/3", "2/3", 0.588], ["Ir", "2c", "1/3", "2/3", 0.25], ["C", "2a", 0, 0, 0]], "relaxed_in": "r²SCAN", "starting_structure": "a calculated one, made by putting other elements into a structure from the Materials Project or the Crystallography Open Database and relaxing it with the learned potential PET-OMat"}, "ground_state": {"method": "r²SCAN", "program": "dft", "energy_above_hull_meV_per_atom": 63, "magnetic_order": "antiferromagnetic"}, "notes_on_the_results": {"notes": ["In the calculated order, spins are opposed in 2/3 of the Cr–Cr pairs at 2.79 Å and in 1/3 at 2.81 Å. The real crystal's pattern can be another.", "It isn't an altermagnet, since a translation takes one spin's atoms to the other's, which makes the two spins' bands the same at every k-point. Of the orders that were searched, the best altermagnet lies 100 meV per Cr higher. That compares the best order of each sort on the structure and k-points of the search's rougher runs, and so leaves out what each gains by relaxing.", "The remaining notes are on the crystal's structure and ground state.", "In its magnetic order, a distortion shifts atoms by up to 0.04 Å, which is averaged out in the structure that is given."]}}